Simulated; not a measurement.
{"formula": "BaGdCuO2(BO3)", "space_group": "P4bm", "property": "effective masses", "method": {"name": "r²SCAN without spin–orbit coupling or phonons, as the bare bands' conductivity masses, averaged over each edge's carriers at 300 K", "program": "The DFT code and BoltzTraP2 26.3.1", "known_error": "We have no test on magnets, whose masses depend strongly on the functional."}, "notes": ["A carrier's mass is the harmonic mean over directions.", "The distance to the next band is the least at one k-point, among the states within 0.1 eV of the edge.", "The masses are averaged over magnetic domains.", "Spin–orbit coupling on its heavy atoms can change the masses markedly.", "The moments are held in their order, which a real crystal may have lost at 300 K. Another order, even of nearly the same energy, can halve or double a heavy mass.", "Values are capped at 50 mₑ. A heavier mass is only rough, and the interpolation's noise can make it far too light.", "The remaining notes are on the crystal's structure and ground state.", "r²SCAN can choose the wrong magnetic order, or give one to a crystal that really has none."], "caution": "Some of these results are doubtful; see the notes after them.", "structure": {"cell": {"a": 5.465, "c": 7.451}, "sites": [["Ba", "2a", 0, 0, 0], ["Gd", "2a", 0, 0, 0.4924], ["Cu", "2b", 0.5, 0, 0.2777], ["B", "2b", 0.5, 0, 0.7529], ["O", "2b", 0.5, 0, 0.9387], ["O", "4c", 0.157, 0.657, 0.6641], ["O", "4c", 0.2524, 0.7524, 0.2922]], "relaxed_in": "r²SCAN", "starting_structure": "a calculated one from the Materials Project"}, "values": {"electron_mass_mₑ": 1.0, "electron_masses_by_direction_mₑ": {"in the ab plane": 0.69, "along c": 36}, "electron_density_of_states_mass_mₑ": 1.8, "effective_density_of_conduction_states_at_300_K_per_cm3": 6.1e+19, "conduction_bottom_at": "M", "distance_to_the_next_conduction_band_of_its_spin_eV": 2.85, "hole_mass_mₑ": 0.58, "hole_masses_by_direction_mₑ": {"in the ab plane": 0.39, "along c": "over 50"}, "hole_density_of_states_mass_mₑ": 2.2, "effective_density_of_valence_states_at_300_K_per_cm3": 8.2e+19, "valence_top_at": "X", "distance_to_the_next_valence_band_of_its_spin_eV": 0.98}, "ground_state": {"method": "r²SCAN", "program": "dft", "energy_above_hull_meV_per_atom": 0, "magnetic_order": "antiferromagnetic", "kind_of_order_is_decided_in_this_method": false}, "notes_on_the_results": {"notes": ["Holes, whose edge lies at X: 0.39 mₑ in the ab plane and 270 along c, with a harmonic mean of 0.58. Their density-of-states mass, with all bands and valleys, is 2.21 mₑ. At the edge's own wavevector, the next band of its spin lies 1.24 eV lower. Among the states within 0.1 eV of the edge, that vertical distance falls to about 0.98 eV.", "The gap of these bands, 0.57 eV, is well under HSE06's, 2.90, but HSE06 can overstate the gaps of such compounds, so either may be the nearer.", "The remaining notes are on the crystal's structure and ground state.", "The magnetic order is undecided, since the lowest states are too close to rank with confidence.", "Without a U, the gap in r²SCAN of a compound with moments on an open d shell can be several times too narrow."]}, "run_times": {"this_property": ["r²SCAN single point with band energies, 5 runs (18 atoms, 245 k-points, spin-polarised): from 35 s (bands at 86 k-points) to 2.1 min (bands at 296 k-points) on 16 vCPUs, summing to 6.5 min.", "BoltzTraP2, band interpolation and Boltzmann transport (18 atoms, 4 bands, 602 irreducible k-points): 5 s on 4 vCPUs (Intel Xeon).", "Together these used 1.7 vCPU-hours."]}}